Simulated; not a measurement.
{"formula": "NaHoWO4(SeO4)", "space_group": "I-4", "property": "band gap", "method": {"name": "HSE06, without phonons or spin–orbit coupling, but for the values that name the coupling", "program": "our DFT code"}, "notes": ["Real 4f levels can lie within the gap, and absorb light below it.", "Coordinates of k are in the reciprocal axes of the conventional cell.", "The remaining notes are on the crystal's structure and ground state.", "Ho is calculated as trivalent, with its 4f electrons held in the core, so their moment and levels are left out. Its PAW file is pslibrary's, regenerated with an added f projector that was set by agreement with VASP.", "The ground state's values with spin–orbit coupling are our DFT code's without it, plus the changes that VASP finds in r²SCAN, since our DFT code can't add it with our PAW files that hold 4f electrons in the core."], "values": {"band_gap_eV": 6.01, "gap_type": "direct", "valence_top_at": "zone-boundary point k = (0, 0, 1)", "conduction_bottom_at": "zone-boundary point k = (0, 0, 1)", "least_direct_gap_eV": 6.01, "band_gap_with_spin_orbit_eV": 5.99, "least_direct_gap_with_spin_orbit_eV": 5.99}, "structure": {"cell": {"a": 5.115, "c": 11.242}, "sites": [["Na", "2a", 0, 0, 0], ["Ho", "2c", 0, 0.5, 0.25], ["W", "2b", 0, 0, 0.5], ["Se", "2d", 0, 0.5, 0.75], ["O", "8g", 0.1343, 0.2589, 0.4123], ["O", "8g", 0.1547, 0.7242, 0.829]], "relaxed_in": "r²SCAN", "starting_structure": "a calculated one from the Open Quantum Materials Database"}, "ground_state": {"method": "r²SCAN", "program": "our DFT code", "energy_above_hull_meV_per_atom": 0, "band_gap_eV": 4.83, "band_gap_with_spin_orbit_eV": 4.81, "magnetic_order_without_4f_moments": "none"}, "notes_on_the_results": {"notes": ["The gap with spin–orbit coupling is HSE06's, less the 0.02 eV that the coupling takes from the gap in VASP's r²SCAN on this structure. That is only an estimate. The least direct gap with it is estimated in the same way. The coupling can't be added in our DFT code, since our PAW files with 4f electrons in the core are only scalar-relativistic."], "on_the_method": {"known_error": "In our tests on 35 oxides of early transition metals to which it gave over 4 eV, HSE06's gap was always wider than the measured one, mostly an edge of absorption, by 1.0 eV on average."}}, "run_times": {"this_property": ["Our DFT code, HSE06 single point with band energies (12 atoms, 32 k-points, bands at 4 k-points): 38 s on 16 vCPUs (Intel Xeon)."]}}